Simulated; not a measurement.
{"formula": "Sr2YFe3O8", "space_group": "P4/mmm", "property": "shifts of the vibrations at Γ with pressure", "method": {"name": "harmonic modes at Γ, from force constants by displacements in r²SCAN+U, in cells with 2% less and more volume, with the shape and atoms relaxed, in the same magnetic order", "program": "The DFT code, with our own scripts for the modes and their slopes", "known_error": "We haven't tested a magnet's slopes against measurement, but in 14 insulators without moments, half of 62 measured slopes, all under 10 cm⁻¹ per GPa, were met within 0.4."}, "notes": ["A Grüneisen parameter is −d ln ν/d ln V, and a slope is that times the frequency over the bulk modulus, both at zero pressure and 0 K.", "In our tests, two codes' Grüneisen parameters differed by up to 0.15 for lines above 170 cm⁻¹, and mostly by up to 0.4 for those from 90 to 150, and none under 90 was compared. For a line near 90 cm⁻¹ that pressure softens fast, they were −5.9 and −4.4.", "Polar modes are taken at their transverse frequencies.", "The remaining notes are on the crystal's structure and ground state.", "In our tests on oxides, the gap in r²SCAN with a U missed measured ones by 0.5 eV on average, and was about as often too wide as too narrow.", "r²SCAN+U can choose the wrong magnetic order, or give one to a crystal that really has none."], "values": {"highest_mode_slope_cm-1_per_GPa": 7.2, "highest_mode_gruneisen_parameter": 1.45, "least_gruneisen_parameter_of_modes_from_50_cm-1": 0.52, "modes": [{"frequency_cm-1": 77, "symmetry": "Eu", "allowed_in": "infrared", "gruneisen_parameter": 1.3, "slope_cm-1_per_GPa": 0.7, "kinetic_energy_and_motion": "Sr 37%, Y 27%, Fe 19%"}, {"frequency_cm-1": 101, "symmetry": "Eg", "allowed_in": "Raman", "gruneisen_parameter": 1.6, "slope_cm-1_per_GPa": 1.1, "kinetic_energy_and_motion": "Sr 87%"}, {"frequency_cm-1": 103, "symmetry": "A2u", "allowed_in": "infrared", "gruneisen_parameter": 3.4, "slope_cm-1_per_GPa": 2.4, "kinetic_energy_and_motion": "Sr 51%, O 26%"}, {"frequency_cm-1": 139, "symmetry": "Eg", "allowed_in": "Raman", "gruneisen_parameter": 1.8, "slope_cm-1_per_GPa": 1.8, "kinetic_energy_and_motion": "Fe 58%, O 29%"}, {"frequency_cm-1": 165, "symmetry": "A1g", "allowed_in": "Raman", "gruneisen_parameter": 1.4, "slope_cm-1_per_GPa": 1.6, "kinetic_energy_and_motion": "Sr 86%"}, {"frequency_cm-1": 171, "symmetry": "B2u", "allowed_in": "neither Raman nor infrared", "gruneisen_parameter": 2.49, "slope_cm-1_per_GPa": 2.9, "kinetic_energy_and_motion": "O 100%"}, {"frequency_cm-1": 173, "symmetry": "Eu", "allowed_in": "infrared", "gruneisen_parameter": 1.74, "slope_cm-1_per_GPa": 2.1, "kinetic_energy_and_motion": "O 32%, Sr 30%, Fe 28%"}, {"frequency_cm-1": 184, "symmetry": "A2u", "allowed_in": "infrared", "gruneisen_parameter": 3.18, "slope_cm-1_per_GPa": 4.0, "kinetic_energy_and_motion": "Fe 72%, Sr 15%"}, {"frequency_cm-1": 192, "symmetry": "Eu", "allowed_in": "infrared", "gruneisen_parameter": 1.45, "slope_cm-1_per_GPa": 1.9, "kinetic_energy_and_motion": "Y 43%, Fe 43%"}, {"frequency_cm-1": 233, "symmetry": "A1g", "allowed_in": "Raman", "gruneisen_parameter": 1.19, "slope_cm-1_per_GPa": 1.9, "kinetic_energy_and_motion": "Fe 68%, O 19%"}, {"frequency_cm-1": 237, "symmetry": "B2u", "allowed_in": "neither Raman nor infrared", "gruneisen_parameter": 0.68, "slope_cm-1_per_GPa": 1.1, "kinetic_energy_and_motion": "O 100%"}, {"frequency_cm-1": 241, "symmetry": "A2u", "allowed_in": "infrared", "gruneisen_parameter": 2.03, "slope_cm-1_per_GPa": 3.4, "kinetic_energy_and_motion": "Y 58%, Fe 23%, O 19%"}, {"frequency_cm-1": 255, "symmetry": "Eu", "allowed_in": "infrared", "gruneisen_parameter": 0.72, "slope_cm-1_per_GPa": 1.3, "kinetic_energy_and_motion": "O 91%"}, {"frequency_cm-1": 256, "symmetry": "Eg", "allowed_in": "Raman", "gruneisen_parameter": 0.8, "slope_cm-1_per_GPa": 1.4, "kinetic_energy_and_motion": "O 96%"}, {"frequency_cm-1": 297, "symmetry": "Eu", "allowed_in": "infrared", "gruneisen_parameter": 0.61, "slope_cm-1_per_GPa": 1.2, "kinetic_energy_and_motion": "O 66%, Fe 34%"}, {"frequency_cm-1": 309, "symmetry": "Eu", "allowed_in": "infrared", "gruneisen_parameter": 1.99, "slope_cm-1_per_GPa": 4.2, "kinetic_energy_and_motion": "O 70%, Fe 27%"}, {"frequency_cm-1": 326, "symmetry": "Eg", "allowed_in": "Raman", "gruneisen_parameter": 2.17, "slope_cm-1_per_GPa": 4.9, "kinetic_energy_and_motion": "O 75%, Fe 25%; stretches Fe–O"}, {"frequency_cm-1": 332, "symmetry": "A2u", "allowed_in": "infrared", "gruneisen_parameter": 0.52, "slope_cm-1_per_GPa": 1.2, "kinetic_energy_and_motion": "O 63%, Fe 37%"}, {"frequency_cm-1": 349, "symmetry": "B1g", "allowed_in": "Raman", "gruneisen_parameter": 1.24, "slope_cm-1_per_GPa": 3.0, "kinetic_energy_and_motion": "O 100%"}, {"frequency_cm-1": 476, "symmetry": "A2u", "allowed_in": "infrared", "gruneisen_parameter": 0.53, "slope_cm-1_per_GPa": 1.8, "kinetic_energy_and_motion": "O 74%, Fe 15%"}, {"frequency_cm-1": 484, "symmetry": "A1g", "allowed_in": "Raman", "gruneisen_parameter": 0.56, "slope_cm-1_per_GPa": 1.9, "kinetic_energy_and_motion": "O 92%"}, {"frequency_cm-1": 528, "symmetry": "Eg", "allowed_in": "Raman", "gruneisen_parameter": 1.85, "slope_cm-1_per_GPa": 6.7, "kinetic_energy_and_motion": "O 96%; stretches Fe–O"}, {"frequency_cm-1": 536, "symmetry": "Eu", "allowed_in": "infrared", "gruneisen_parameter": 1.86, "slope_cm-1_per_GPa": 6.9, "kinetic_energy_and_motion": "O 96%; stretches Fe–O"}, {"frequency_cm-1": 644, "symmetry": "Eu", "allowed_in": "infrared", "gruneisen_parameter": 1.63, "slope_cm-1_per_GPa": 7.2, "kinetic_energy_and_motion": "O 92%; stretches Fe–O"}, {"frequency_cm-1": 678, "symmetry": "A2u", "allowed_in": "infrared", "gruneisen_parameter": 1.73, "slope_cm-1_per_GPa": 8.1, "kinetic_energy_and_motion": "O 88%; stretches Fe–O"}, {"frequency_cm-1": 723, "symmetry": "A1g", "allowed_in": "Raman", "gruneisen_parameter": 1.45, "slope_cm-1_per_GPa": 7.2, "kinetic_energy_and_motion": "O 86%; stretches Fe–O"}], "bulk_modulus_GPa": 145, "percent_change_of_axes_for_1_percent_of_volume": {"a": 0.24, "c": 0.53}}, "structure": {"cell": {"a": 3.862, "c": 11.723}, "sites": [["Sr", "2g", 0, 0, 0.3482], ["Y", "1a", 0, 0, 0], ["Fe", "1d", 0.5, 0.5, 0.5], ["Fe", "2h", 0.5, 0.5, 0.163], ["O", "2e", 0, 0.5, 0.5], ["O", "2h", 0.5, 0.5, 0.3199], ["O", "4i", 0, 0.5, 0.119]], "relaxed_in": "r²SCAN+U (U = 2.5 eV on Fe)", "starting_structure": "a calculated one from the Materials Project"}, "ground_state": {"method": "r²SCAN+U", "program": "dft", "energy_above_hull_meV_per_atom": 0, "magnetic_order": "antiferromagnetic"}, "notes_on_the_results": {"notes": ["A separate calculation of its harmonic spectrum, by frozen waves, found no imaginary mode at its own wavevectors."]}, "run_times": {"this_property": ["r²SCAN+U relaxation in a fixed cell, 5 runs (28 atoms, 147 k-points, spin-polarised): from 25 s (2 steps) to 41 s (4 steps) on 16 vCPUs (AMD EPYC), summing to 2.7 min.", "r²SCAN+U finite-difference Γ-point phonons with their ground state, 3 runs (28 atoms, 75 k-points, spin-polarised): 14 to 17 min each on 16 vCPUs (Intel Xeon), summing to 47 min.", "Together these used 13 vCPU-hours."]}}